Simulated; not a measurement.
{"formula": "Ra2CoReO6", "space_group": "Fm-3m", "property": "orbital make-up of the electronic states", "method": {"name": "r²SCAN+U (U = 2.3 eV on Co), with Löwdin's projections of the states", "program": "our DFT code", "known_error": "In our tests on eleven compounds of Cr to Ni, VASP's U, which acts on other orbitals than our DFT code's, gave the d states 1 to 9 points more of the valence edge, in one made the lowest empty state another band's, and moved the d states' centre up by up to 0.4 eV and the anion's p down by up to 0.6 in the five where those were compared, while another choice of orbitals often changes a share by 10 to 60% of itself."}, "notes": ["Our DFT code projects the states on free atoms' orbitals, made orthogonal by Löwdin's method, and our own script averages over energy, so counts and shares are approximate.", "A shell's centre is the mean energy of the middle 80% of its filled states, over all its element's atoms, and its marks are the means around their 10% and 90% points. Its count includes its share of the bonds, so a formally empty shell has one too.", "What a shell has below the lowest energy that is counted, as in the 2s bands of N, O and F, is left out, so its count can be short.", "Energies are from the valence-band top, and states are counted down to −12 eV. A shell may have gaps between its marks, so its centre is a mean and needn't be a level. Weight in a distant band can pull a mark far out, and the centre too.", "The U lowers the filled states of the shell that it acts on and raises the empty ones, so these figures depend on its size.", "The shares of the highest filled and the lowest empty state are means over any states that are degenerate with them. Those within 0.3 eV can differ, since a flatter band nearby can outweigh that state.", "The rest of the states lies in shells that aren't named, such as most elements' outer s, or in no orbital, as between the atoms. Most metals' empty p shells aren't projected on, so their neighbours' counts and shares take in part of that weight.", "The empty d shell of Ra is projected on for the shares, and not for the counts.", "The d shell of Ra is wide enough to take in part of the neighbours' states, so its weight in the filled states can be too high.", "These states are calculated without spin–orbit coupling, which would split Re 5d, and could mix or swap the make-up of the band edges.", "The remaining notes are on the crystal's structure and ground state.", "Nearly all the compounds of Ra from which the hull is built are copies of like elements' compounds, so a missing competing phase is likelier than usual.", "The ground state's two gaps alone don't show whether spin–orbit coupling has inverted the bands.", "The magnetic orders were compared without spin–orbit coupling, which is strong on Re, and can change which is lowest.", "r²SCAN+U can choose the wrong magnetic order, or give one to a crystal that really has none."], "caution": "The crystal's structure or ground state is in some doubt; see the notes after the results.", "values": {"filled_shells": {"Co 3d": {"electrons_per_atom": 7.2, "centre_eV": -4.57, "lower_mark_eV": -7.0, "upper_mark_eV": -2.3}, "Re 5d": {"electrons_per_atom": 4.1, "centre_eV": -6.17, "lower_mark_eV": -8.2, "upper_mark_eV": -1.6}, "O 2p": {"electrons_per_atom": 5.1, "centre_eV": -4.44, "lower_mark_eV": -7.5, "upper_mark_eV": -2.7}}, "shares_within_0.3_eV_of_the_valence_band_top_percent": {"Re 5d": 51, "O 2p": 33, "Co 3d": 7, "Ra 6d": 6, "the rest": 3}, "shares_within_0.3_eV_of_the_conduction_band_bottom_percent": {"Re 5d": 53, "O 2p": 37, "Ra 6d": 4, "Co 3d": 3, "the rest": 3}, "shares_of_the_highest_filled_state_percent": {"Re 5d": 52, "O 2p": 39, "Ra 6d": 5, "the rest": 3}, "shares_of_the_lowest_empty_state_percent": {"Re 5d": 53, "O 2p": 31, "Co 3d": 8, "Ra 6d": 6, "the rest": 2}, "other_spins_edge_below_the_valence_band_top_eV": 2.2, "other_spins_edge_above_the_conduction_band_bottom_eV": 0.28, "top_and_bottom_have_opposite_spins": false}, "structure": {"cell": {"a": 8.218}, "sites": [["Ra", "8c", 0.25, 0.25, 0.25], ["Co", "4a", 0, 0, 0], ["Re", "4b", 0.5, 0.5, 0.5], ["O", "24e", 0.265, 0, 0]], "relaxed_in": "r²SCAN+U (U = 2.3 eV on Co)", "starting_structure": "a guess, made by putting other elements into another crystal's structure, with its cell estimated from like compounds, by learned potentials and a fit to DFT's volumes"}, "ground_state": {"method": "r²SCAN+U", "program": "our DFT code", "energy_above_hull_meV_per_atom": 31, "magnetic_order": "ferrimagnetic"}, "notes_on_the_results": {"notes": ["The remaining notes are on the crystal's structure and ground state.", "The lowest calculated mixture of competing phases rests on the fitted energy of Co, with which that metal's compounds are usually off by 0.1 eV for each of its atoms, and seldom by over 0.3. Alloys and other metal-rich compounds of Co are left out in r²SCAN+U, and one of them might lower the mixture.", "The electrons with a U may settle in several states, and this is the lowest that a search found in this cell.", "The crystal has moments on Re, which has no U, and in our tests on such compounds so narrow a gap in r²SCAN+U was typically a seventh of HSE06's."]}, "run_times": {"this_property": ["Our DFT code, r²SCAN+U single point with density of states, 2 runs (10 atoms, 8×8×8 k-mesh, 12×12×12 k-mesh for the density of states, spin-polarised): 39 to 66 s each on 16 vCPUs (Intel Xeon).", "Of these, the runs added for the analysis of the shells (methods run: r²SCAN+U) used 10 vCPU-minutes.", "Of these, the runs added for the analysis of the band edges (methods run: r²SCAN+U) used 18 vCPU-minutes.", "A calculation may also rest on runs that weren't added for it."]}}